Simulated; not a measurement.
{"formula": "LiW6CCl18", "space_group": "P1", "property": "effective masses", "method": {"name": "r²SCAN+U without spin–orbit coupling or phonons, as the bare bands' conductivity masses, averaged over each edge's carriers at 300 K", "program": "The DFT code and BoltzTraP2 26.3.1"}, "notes": ["A carrier's mass is the harmonic mean over directions.", "The distance to the next band is the least at one k-point, among the states within 0.1 eV of the edge.", "A density-of-states mass is that of one band with both spins which would hold as many carriers.", "Spin–orbit coupling on its heavy atoms can change the masses markedly.", "The moments are held in their order, which a real crystal may have lost at 300 K. Another order, even of nearly the same energy, can halve or double a heavy mass.", "Values are capped at 50 mₑ. A heavier mass is only rough, and the interpolation's noise can make it far too light.", "These masses can depend strongly on the U, and with the same U two codes differed by a quarter in one of our tests. Real carriers in such a crystal may hop as small polarons, which are left out.", "Coordinates of k are in the reciprocal axes of the conventional cell.", "The remaining notes are on the crystal's structure and ground state.", "A non-collinear magnetic order, of which none was calculated, may be lower.", "The gap in r²SCAN+U may be too narrow, but a U on Mo or W can also open a gap in a crystal that is really a metal.", "The magnetic orders were compared without spin–orbit coupling, which is strong on W, and can change which is lowest.", "r²SCAN+U can choose the wrong magnetic order, or give one to a crystal that really has none.", "With a U, an order of the d orbitals can distort a crystal far more than it really does."], "caution": "Some of these results are doubtful; see the notes after them.", "values": {"electron_mass_mₑ": 23, "electron_masses_by_direction_mₑ": {"at 8° from [101]": 15, "at 12° from [110]": 26, "at 17° from [1−10]": 42}, "electron_density_of_states_mass_mₑ": 7.7, "effective_density_of_conduction_states_at_300_K_per_cm3": 5.3e+20, "conduction_bottom_at": "near k = (0.3, −0.33, 0.25)", "distance_to_the_next_conduction_band_of_its_spin_eV": 0.0, "distance_to_the_conduction_bottom_of_the_other_spin_eV": 0.01, "hole_mass_mₑ": 37, "hole_masses_by_direction_mₑ": {"at 9° from the normal to the bc plane": 20, "at 9° from b": 42, "along c": "over 50"}, "hole_density_of_states_mass_mₑ": 8.7, "effective_density_of_valence_states_at_300_K_per_cm3": 6.4e+20, "valence_top_at": "zone-boundary point k = (0.5, −0.5, 0)", "distance_to_the_next_valence_band_of_its_spin_eV": 0.12, "distance_to_the_valence_top_of_the_other_spin_eV": 0.0}, "structure": {"cell": {"a": 9.241, "b": 9.25, "c": 17.337, "alpha": 90.3, "beta": 90.19, "gamma": 119.74}, "sites": [["Li", "1a", 0, 0, 0], ["Li", "1a", 0.005, 0.9955, 0.5002], ["W", "1a", 0.1595, 0.4339, 0.8352], ["W", "1a", 0.1592, 0.4412, 0.6676], ["W", "1a", 0.2774, 0.8051, 0.8332], ["W", "1a", 0.2809, 0.8133, 0.6654], ["W", "1a", 0.4516, 0.2728, 0.3359], ["W", "1a", 0.4555, 0.2677, 0.168], ["W", "1a", 0.5286, 0.6804, 0.8344], ["W", "1a", 0.5324, 0.6963, 0.6669], ["W", "1a", 0.702, 0.1498, 0.3325], ["W", "1a", 0.7084, 0.1484, 0.1647], ["W", "1a", 0.8187, 0.523, 0.3351], ["W", "1a", 0.8298, 0.5177, 0.1676], ["C", "1a", 0.3322, 0.6473, 0.7506], ["C", "1a", 0.6682, 0.3222, 0.2506], ["Cl", "1a", 0.0086, 0.7631, 0.408], ["Cl", "1a", 0.0221, 0.7544, 0.0964], ["Cl", "1a", 0.0518, 0.7744, 0.7496], ["Cl", "1a", 0.0603, 0.5797, 0.2549], ["Cl", "1a", 0.0869, 0.5975, 0.5784], ["Cl", "1a", 0.0889, 0.596, 0.9221], ["Cl", "1a", 0.195, 0.2444, 0.7488], ["Cl", "1a", 0.2111, 0.2239, 0.41], ["Cl", "1a", 0.2139, 0.2192, 0.0943], ["Cl", "1a", 0.2275, 0.9965, 0.907], ["Cl", "1a", 0.2301, 0.0036, 0.5913], ["Cl", "1a", 0.2621, 0.0436, 0.2507], ["Cl", "1a", 0.3734, 0.4658, 0.5802], ["Cl", "1a", 0.3742, 0.4537, 0.9223], ["Cl", "1a", 0.3935, 0.4484, 0.2501], ["Cl", "1a", 0.4568, 0.0463, 0.7521], ["Cl", "1a", 0.4747, 0.0795, 0.4217], ["Cl", "1a", 0.4755, 0.0778, 0.0776], ["Cl", "1a", 0.5069, 0.872, 0.9212], ["Cl", "1a", 0.5115, 0.8848, 0.5786], ["Cl", "1a", 0.5289, 0.913, 0.2483], ["Cl", "1a", 0.5915, 0.5124, 0.7472], ["Cl", "1a", 0.6101, 0.5043, 0.4237], ["Cl", "1a", 0.6161, 0.4963, 0.0811], ["Cl", "1a", 0.7225, 0.914, 0.7542], ["Cl", "1a", 0.7503, 0.9583, 0.406], ["Cl", "1a", 0.7549, 0.9549, 0.0892], ["Cl", "1a", 0.767, 0.7251, 0.9072], ["Cl", "1a", 0.7723, 0.7473, 0.5949], ["Cl", "1a", 0.7901, 0.7129, 0.249], ["Cl", "1a", 0.8908, 0.3642, 0.4209], ["Cl", "1a", 0.9011, 0.3617, 0.0788], ["Cl", "1a", 0.9228, 0.3784, 0.7507], ["Cl", "1a", 0.9334, 0.1836, 0.251], ["Cl", "1a", 0.9661, 0.1953, 0.9092], ["Cl", "1a", 0.9658, 0.2019, 0.593]], "relaxed_in": "r²SCAN+U (U = 3 eV on W)", "starting_structure": "a calculated one from the Materials Project"}, "ground_state": {"method": "r²SCAN+U", "program": "dft", "energy_above_hull_meV_per_atom": 180, "magnetic_order": "ferrimagnetic", "kind_of_order_is_decided_in_this_method": false}, "notes_on_the_results": {"notes": ["The valence band comes within 0.02 eV of its top at a point near k = (0.3, −0.33, 0.25) too.", "Holes, whose edge lies at the zone-boundary point k = (0.5, −0.5, 0): 19.5 mₑ at 9° from the normal to the bc plane, 41.5 at 9° from b and 200 along c, with a harmonic mean of 37.2. Their band comes within 0.02 eV of that edge at a point near k = (0.3, −0.33, 0.25), where the gap counts as direct. Their density-of-states mass, that of one band with both spins which would hold as many carriers as all their valleys do, is 8.69 mₑ. At the edge's own wavevector, the next band of its spin lies 0.19 eV lower. Among the states within 0.1 eV of the edge, that vertical distance falls to about 0.12 eV. The other spin's edge lies at about the same level.", "HSE06 puts the conduction bottom at zone-boundary point k = (0.5, 0, −0.5), so the electrons' masses may differ from these.", "The remaining notes are on the crystal's structure and ground state.", "The crystal's relaxation began in space group P6_3/m with 52 atoms in the primitive cell, and didn't keep that symmetry.", "The lowest calculated mixture of competing phases rests on the fitted energy of W, with which that metal's compounds are usually off by 0.1 eV for each of its atoms, and seldom by over 0.3. Alloys and other metal-rich compounds of W are left out in r²SCAN+U, and one of them might lower the mixture.", "The magnetic order is undecided, since the lowest states are too close to rank with confidence. Its opposed W moments are equal, as in an antiferromagnet, and it counts as ferrimagnetic only because no symmetry relates their sites.", "A U works against bonds between atoms of Mo or W, and favours moments in their place. In this crystal, atoms of Mo or W have moments, and their polyhedra share edges or faces. Not all such neighbours really bond. But if these do, their moments, their couplings and the gap may be false, and a form with shorter bonds may be more stable."], "on_the_method": {"known_error": "We have no test on magnets or on bands as narrow as its electrons' and holes', whose masses depend strongly on the functional and the U, and whose real carriers often hop as small polarons."}}, "run_times": {"this_property": ["r²SCAN+U single point with band energies, 7 runs (52 atoms, 32 k-points, spin-polarised): from 1.7 min (bands at 2 k-points) to 12 min (bands at 160 k-points) on 16 vCPUs (AMD EPYC), summing to 57 min.", "BoltzTraP2, band interpolation and Boltzmann transport (52 atoms, 22 bands, 140 irreducible k-points): 4 s on 4 vCPUs (AMD EPYC).", "Together these used 15 vCPU-hours."]}}